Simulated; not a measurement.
{"formula": "HfNb2Fe", "space_group": "Cmcm", "property": "Bader charges", "method": {"name": "r²SCAN, with Bader's analysis of the density", "program": "our DFT code", "known_error": "In our tests on over 100 crystals, our DFT code's and VASP's mean charges of an element differed by 0.01 e in the median, and by about 0.3 e at most, in perchlorates, where our DFT code's match a calculation with all the electrons."}, "notes": ["A Bader charge is not an oxidation state: in a salt it's usually smaller, and in an alloy it also counts how the atoms share the space.", "Our own script averages the atoms' charges, and gives any maximum of the density on a bond between two like atoms of a non-metal or metalloid to those atoms.", "Electrons between the atoms, as in an electride, count as an atom's unless the density has a maximum there.", "The values leave out spin–orbit coupling.", "The remaining notes are on the crystal's structure and ground state.", "r²SCAN puts the magnetic metals Cr, Fe and Co too low in energy beside many of their compounds, so one that has been made can seem unstable, most of all where that element is among its competing phases.", "r²SCAN can give a metal moments that are too large, or that the real one lacks, and can choose the wrong order."], "caution": "The crystal's structure or ground state is in some doubt; see the notes after the results.", "structure": {"cell": {"a": 3.116, "b": 10.126, "c": 8.792}, "sites": [["Hf", "4c", 0, 0.0827, 0.25], ["Nb", "8f", 0, 0.3666, 0.0497], ["Fe", "4c", 0, 0.7936, 0.25]], "relaxed_in": "r²SCAN", "starting_structure": "a calculated one from the Alexandria database"}, "values": {"mean_charges_e": {"Hf": 1.1, "Nb": 0.17, "Fe": -1.44}, "mean_basin_volumes_Å3": {"Hf": 15.9, "Nb": 18.4, "Fe": 16.7}}, "ground_state": {"method": "r²SCAN", "program": "our DFT code", "energy_above_hull_meV_per_atom": 149, "magnetic_order": "ferromagnetic", "kind_of_order_is_decided_in_this_method": false}, "notes_on_the_results": {"notes": ["The remaining notes are on the crystal's structure and ground state.", "The magnetic order is undecided, since the lowest states are too close to rank with confidence."]}, "run_times": {"this_property": ["Our DFT code, r²SCAN single point with Bader charges (8 atoms, 648 k-points, spin-polarised): 46 s on 16 vCPUs (AMD EPYC)."]}}